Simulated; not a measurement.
{"formula": "Na3NiOs2O9", "space_group": "P-3m1", "property": "electric field gradients and quadrupole couplings", "method": {"name": "r²SCAN+U (U = 2.4 eV on Ni)", "program": "our DFT code", "known_error": "These runs use our DFT code's usual PAW data, as the ground state did."}, "notes": ["The gradients are for atoms at rest. Vzz is the tensor's principal value of largest size. A coupling is the size of eQVzz/h, for the isotope's tabulated quadrupole moment Q (Stone, IAEA, INDC(NDS)-0833, 2021). A site's number counts its element's sites in the structure's order.", "Spin–orbit coupling is left out, which can move the gradients at and beside Os. In our tests it moved some heavy elements' by next to nothing, and Bi's in Bi₂Se₃ by over half.", "We haven't compared a gradient at Os with measurement, so the known error doesn't cover it.", "The gradient at Os depends on how its open d shell is filled, which spin–orbit coupling, left out here, can change. In our tests on four salts of Fe with nearly degenerate d orbitals, the splittings were mostly 1.6 to 3 times too large.", "The remaining notes are on the crystal's structure and ground state.", "A non-collinear magnetic order, of which none was calculated, may be lower.", "r²SCAN+U can choose the wrong magnetic order, or give one to a crystal that really has none."], "caution": "Some of these results are doubtful; see the notes after them.", "values": {"sites": {"Na1": {"Vzz_1e21_V_per_m2": -0.48, "asymmetry": 0.27, "isotope": "23Na", "quadrupole_coupling_size_MHz": 1.21, "highest_NQR_line_MHz": 0.614}, "Na2": {"Vzz_1e21_V_per_m2": 0.28, "asymmetry": 0.02, "isotope": "23Na", "quadrupole_coupling_size_MHz": 0.709, "highest_NQR_line_MHz": 0.355}, "Ni": {"Vzz_1e21_V_per_m2": -0.24, "asymmetry": 0.01, "isotope": "61Ni", "quadrupole_coupling_size_MHz": 0.954, "highest_NQR_line_MHz": 0.477}, "Os": {"Vzz_1e21_V_per_m2": -1.98, "asymmetry": 0.02, "Vzz_axis": "at 46° to its shortest bond (to O)", "isotope": "189Os", "quadrupole_coupling_size_MHz": 41.2, "highest_NQR_line_MHz": 20.6}, "O1": {"Vzz_1e21_V_per_m2": 7.13, "asymmetry": 0.16, "isotope": "17O", "quadrupole_coupling_size_MHz": 4.41, "highest_NQR_line_MHz": 1.32}, "O2": {"Vzz_1e21_V_per_m2": 6.65, "asymmetry": 0.02, "isotope": "17O", "quadrupole_coupling_size_MHz": 4.12, "highest_NQR_line_MHz": 1.23}}}, "structure": {"cell": {"a": 5.412, "c": 6.7}, "sites": [["Na", "1a", 0, 0, 0], ["Na", "2d", "1/3", "2/3", 0.3491], ["Ni", "1b", 0, 0, 0.5], ["Os", "2d", "1/3", "2/3", 0.8302], ["O", "3e", 0.5, 0, 0], ["O", "6i", 0.171, 0.829, 0.6789]], "relaxed_in": "r²SCAN+U (U = 2.4 eV on Ni)", "starting_structure": "a calculated one from the Alexandria database"}, "ground_state": {"method": "r²SCAN+U", "program": "our DFT code", "energy_above_hull_meV_per_atom": 48, "magnetic_order": "antiferromagnetic"}, "notes_on_the_results": {"notes": ["At Os, a coarser mesh of k-points changes the gradient by 5%.", "By Löwdin's projections in our DFT code, Os's d orbitals hold 5.61 electrons, and dxy + dx²−y² − (dxz + dyz)/2 − dz² is −0.03, with z along the axis of Vzz. These counts move charge from anions to cations, so they compare only between sites with like neighbours, and to about 0.03 electron. A positive imbalance makes Vzz more positive, but uneven p orbitals, which aren't counted, often outweigh it.", "The gradient at Ni is less sure than the known error says. In our repeats of gradients over 0.3 × 10²¹ V/m² that passed our other checks, our DFT code's and VASP's sizes differed by over a quarter at 17 of 48 sites of Ni, against 4% of the sites of most other elements.", "At Na1, Na2, Ni, O1 and O2, a coarser mesh of k-points may change the gradient by up to a quarter, or by 0.04 × 10²¹ V/m² where it is small.", "The gradients are those of the magnetic state, whose order, uneven filling of the orbitals or slight distortion can give a site a gradient or an asymmetry that the structure's symmetry forbids. Where it makes a site's atoms differ, the largest is given. Vzz runs from +6.39 to +7.13 at O1. An NQR line leaves out the hyperfine field of that order, which would split it.", "The remaining notes are on the crystal's structure and ground state.", "In its magnetic order, a distortion strains the crystal by up to 0.2% and shifts atoms by up to 0.03 Å, which is averaged out in the structure that is given.", "The electrons with a U may settle in several states, and this is the lowest that a search found in this cell.", "The crystal comes out as a metal with its U, which suits insulators: a U favours moments, and an order of charges or orbitals that would open a gap can be missed.", "Spin–orbit coupling takes the ground state's density of states at the Fermi level from 0.18 to 0.27 per eV per atom."]}, "run_times": {"this_property": ["Our DFT code, r²SCAN+U single point with electric field gradients (30 atoms, 280 k-points, spin-polarised): 2.3 min on 16 vCPUs (Intel Xeon).", "Our DFT code, r²SCAN+U single point with electric field gradients on a coarser k-mesh as a check (30 atoms, 144 k-points, spin-polarised): 31 s on 16 vCPUs (Intel Xeon).", "Our DFT code, r²SCAN+U single point (30 atoms, 400 k-points, spin-polarised): 2.4 min on 16 vCPUs (Intel Xeon).", "Together these used 85 vCPU-minutes."]}}